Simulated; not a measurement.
{"formula": "Cu2Zn3(SO4)2(OH)6·4H2O", "space_group": "P-1", "property": "dielectric response", "method": {"name": "r²SCAN finite displacements for the vibrations and the Born charges, by forces and Berry phases, and HSE06 perturbation theory for the electronic permittivity, at 0 K, in its magnetic order", "program": "dft", "known_error": "In our tests of this method on magnetic insulators in which HSE06 gave a value, most of them with a U, the electronic permittivity was typically 5% from the measured one (12 crystals, whose mean errors reached 10%), and the static one typically 7% (15, many measured at room temperature, whose mean errors reached 21%), but no tested crystal was molecular or hydrogen-bonded."}, "notes": ["Perturbation theory here doesn't take r²SCAN with spin, so the electronic permittivity is HSE06's, on the same structure.", "Harmonic stretches of bonds to H lie several per cent above the real ones.", "The indices and the reflectance, at normal incidence, hold well below the gap and above the vibrations, and the polarisability is by Clausius and Mossotti's relation. A single permittivity is a mean over directions, and the single index and the reflectance follow from the mean electronic permittivity. The principal indices are listed lowest first, and the birefringence is their spread.", "Tensors have x along a and y in the plane of a and b, and a Born tensor is that of the atom at its site's listed position, with a row for each direction of the field. An element's sites are numbered in the structure's order.", "The listed frequencies are harmonic, at Γ and transverse, with each degenerate set given once. Stability away from Γ wasn't calculated.", "The remaining notes are on the crystal's structure and ground state.", "r²SCAN can choose the wrong magnetic order, or give one to a crystal that really has none."], "caution": "Some of these results are doubtful; see the notes after them.", "values": {"static_permittivity": null, "electronic_permittivity": 2.58, "ionic_permittivity": null, "refractive_index": 1.61, "principal_refractive_indices": [1.581, 1.612, 1.626], "birefringence": 0.045, "reflectance_below_the_gap": 0.054, "electronic_polarisability_Å3_per_formula_unit": 29.5, "static_permittivity_tensor": null, "electronic_permittivity_tensor": [[2.64, 0, -0.03], [0, 2.6, 0.01], [-0.03, 0.01, 2.5]], "born_charges_e": [{"site": "Cu1", "mean": 1.76, "tensor": [[1.95, -0.05, -0.11], [-0.11, 1.92, -0.31], [0.05, 0.08, 1.4]]}, {"site": "Cu2", "mean": 1.8, "tensor": [[1.99, 0.07, -0.11], [0.14, 1.97, 0.31], [0.04, -0.1, 1.44]]}, {"site": "Zn1", "mean": 2.44, "tensor": [[2.32, -0.06, -0.19], [0.16, 2.42, -0.36], [-0.13, -0.12, 2.58]]}, {"site": "Zn2", "mean": 2.19, "tensor": [[2.56, -0.01, 0.19], [-0.03, 2.42, 0.01], [-0.18, 0.01, 1.58]]}, {"site": "H1", "mean": 0.37, "tensor": [[0.28, 0.01, 0.07], [0.01, 0.39, 0.05], [0, 0.03, 0.44]]}, {"site": "H2", "mean": 0.58, "tensor": [[0.62, -0.28, -0.07], [-0.31, 0.64, 0.13], [-0.1, 0.16, 0.48]]}, {"site": "H3", "mean": 0.69, "tensor": [[0.44, 0.2, 0.14], [0.34, 0.82, 0.55], [0.3, 0.55, 0.82]]}, {"site": "H4", "mean": 0.45, "tensor": [[0.37, 0.18, -0.22], [0.1, 0.4, -0.14], [-0.07, -0.09, 0.57]]}, {"site": "H5", "mean": 0.36, "tensor": [[0.3, -0.07, -0.06], [-0.03, 0.38, 0.02], [0, -0.02, 0.41]]}, {"site": "H6", "mean": 0.71, "tensor": [[0.75, -0.19, 0.54], [-0.13, 0.31, -0.23], [0.43, -0.27, 1.08]]}, {"site": "H7", "mean": 0.62, "tensor": [[1.06, 0.04, -0.3], [0.04, 0.3, -0.05], [-0.26, -0.03, 0.51]]}, {"site": "S", "mean": 3.62, "tensor": [[3.44, 0.19, -0.14], [-0.11, 3.52, 0.13], [-0.13, -0.09, 3.9]]}, {"site": "O1", "mean": -1.59, "tensor": [[-1.44, 0.51, 0.25], [0.55, -1.92, -0.62], [0.24, -0.6, -1.42]]}, {"site": "O2", "mean": -1.17, "tensor": [[-1.16, 0.02, -0.2], [0.03, -1.5, -0.04], [-0.04, 0, -0.86]]}, {"site": "O3", "mean": -1.55, "tensor": [[-1.07, -0.47, 0.28], [-0.43, -2.05, 0.54], [0.33, 0.63, -1.54]]}, {"site": "O4", "mean": -1.71, "tensor": [[-1.24, -0.04, -0.05], [0.03, -1.14, -0.02], [-0.09, 0.02, -2.75]]}, {"site": "O5", "mean": -1.13, "tensor": [[-1.34, 0.06, 0.08], [-0.01, -0.94, -0.12], [0.04, -0.16, -1.13]]}, {"site": "O6", "mean": -1.32, "tensor": [[-1.47, 0.15, -0.18], [0.03, -1.09, -0.13], [-0.18, -0.17, -1.41]]}, {"site": "O7", "mean": -1.31, "tensor": [[-1.5, -0.04, 0.19], [0.02, -1.37, 0.1], [0.09, 0.13, -1.06]]}, {"site": "O8", "mean": -1.25, "tensor": [[-1.48, -0.02, 0.09], [-0.06, -1.34, -0.02], [0.07, -0.1, -0.92]]}, {"site": "O9", "mean": -1.55, "tensor": [[-2.26, -0.22, -0.39], [-0.14, -0.99, 0.04], [-0.41, 0.09, -1.41]]}], "infrared_active_frequencies_cm-1": [22, 55, 82, 96, 105, 112, 123, 135, 141, 142, 162, 178, 181, 195, 197, 223, 231, 254, 273, 300, 322, 337, 356, 361, 375, 406, 432, 440, 455, 458, 479, 498, 546, 592, 604, 610, 630, 642, 678, 717, 763, 798, 824, 826, 853, 927, 975, 994, 1062, 1110, 1127, 1629, 1639, 3209, 3271, 3396, 3606, 3699, 3749, 3757], "permittivity_that_each_adds": null, "other_optical_frequencies_cm-1": [68, 80, 92, 101, 139, 154, 162, 166, 173, 204, 210, 226, 236, 262, 284, 309, 312, 335, 354, 387, 419, 431, 446, 459, 463, 472, 530, 588, 595, 611, 628, 648, 676, 707, 755, 812, 819, 828, 857, 930, 982, 987, 1107, 1119, 1129, 1613, 1671, 3212, 3247, 3388, 3605, 3704, 3751, 3763], "highest_polar_longitudinal_frequency_cm-1": 3764}, "structure": {"cell": {"a": 5.387, "b": 6.344, "c": 10.511, "alpha": 94.97, "beta": 88.8, "gamma": 90.39}, "sites": [["Cu", "1a", 0, 0, 0], ["Cu", "1c", 0, 0.5, 0], ["Zn", "1b", 0, 0, 0.5], ["Zn", "2i", 0.49, 0.7498, 0.0037], ["H", "2i", 0.1041, 0.7879, 0.1792], ["H", "2i", 0.1827, 0.3347, 0.6362], ["H", "2i", 0.2177, 0.6468, 0.4351], ["H", "2i", 0.3257, 0.4977, 0.8219], ["H", "2i", 0.3095, 0.9899, 0.8191], ["H", "2i", 0.345, 0.73, 0.5657], ["H", "2i", 0.4142, 0.1994, 0.5861], ["S", "2i", 0.2319, 0.2971, 0.2807], ["O", "2i", 0.0707, 0.4715, 0.3353], ["O", "2i", 0.1344, 0.7658, 0.0881], ["O", "2i", 0.1511, 0.0942, 0.3283], ["O", "2i", 0.21, 0.2762, 0.1387], ["O", "2i", 0.2419, 0.1904, 0.618], ["O", "2i", 0.2834, 0.7746, 0.4842], ["O", "2i", 0.3203, 0.4839, 0.9129], ["O", "2i", 0.3219, 0.997, 0.9109], ["O", "2i", 0.4931, 0.3457, 0.3129]], "relaxed_in": "r²SCAN", "starting_structure": "a measured one from the Crystallography Open Database"}, "ground_state": {"method": "r²SCAN", "program": "dft", "energy_above_hull_meV_per_atom": 2, "magnetic_order": "ferrimagnetic"}, "notes_on_the_results": {"notes": ["The static permittivity is too unsure to count as a result. A polar vibration, at 22 cm⁻¹, is too near zero to tell whether the crystal would distort, since for such a vibration a real frequency under 34 cm⁻¹ can't be told from an imaginary one. As calculated, the static permittivity would be principal values of 5.91, 7.27 and 12.2, with a mean of 8.46. The polar vibrations' mean frequency, weighted by what each adds and taken over inverse squares, is only roughly 39 cm⁻¹.", "The lowest optical vibration's kinetic energy is 49% O, 25% Zn and 17% Cu, and the highest one's 94% H.", "The structure's symmetry forbids piezoelectricity.", "For comparison, the crystal was relaxed again and calculated wholly in PBEsol, with a U of 7 eV on Cu. Its volume there is 0.2% smaller. Its gap on the k-mesh is then 2.06 eV. That gives a mean electronic permittivity of 2.92 and no firm static one, with the lowest vibration at 22 cm⁻¹. That relaxation, and any run in PBEsol with phonons or Berry phases, count in this record's times, but not in its values.", "The remaining notes are on the crystal's structure and ground state.", "Its opposed Cu moments are equal, as in an antiferromagnet, and it counts as ferrimagnetic only because no symmetry relates their sites.", "Without a U, the gap in r²SCAN of a compound with moments on an open d shell can be several times too narrow."]}, "run_times": {"this_property": ["r²SCAN finite-difference Γ-point phonons with their ground state (39 atoms, 50 k-points, spin-polarised): 39 min on 16 vCPUs (Intel Xeon).", "r²SCAN single point with Berry-phase polarisation, 118 runs (39 atoms, 90 k-points, spin-polarised): 31 to 95 s each on 16 vCPUs, summing to 1.8 h.", "HSE06 single point (39 atoms, 18 k-points, spin-polarised): 59 s on 16 vCPUs (Intel Xeon).", "HSE06 DFPT permittivity and Born charges with their ground state (39 atoms, 18 k-points, further k-points of its own for the field's response, spin-polarised): 10 min on 32 vCPUs (Intel Xeon).", "PBEsol+U single point, 3 runs (39 atoms, spin-polarised): from 13 s (32 k-points) to 38 s (108 k-points) on 16 vCPUs (Intel Xeon), summing to 69 s.", "PBEsol+U search for the lowest filling of the orbitals (39 atoms, 8 k-points, spin-polarised, light settings): 38 s on 4 vCPUs (Intel Xeon).", "PBEsol+U relaxation (39 atoms, 32 k-points, spin-polarised, 10 steps): 53 s on 16 vCPUs (Intel Xeon).", "PBEsol+U single point with band energies, 2 runs (39 atoms, 108 k-points, spin-polarised): 61 s (bands at 52 k-points) and 88 s (bands at 125 k-points) on 16 vCPUs (Intel Xeon).", "PBEsol+U DFPT Γ-point phonons, permittivity and Born charges with their ground state (39 atoms, 50 k-points, further k-points of its own for the field's response, spin-polarised): 11 min on 16 vCPUs (Intel Xeon).", "Together these used 49 vCPU-hours."]}}